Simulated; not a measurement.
{"formula": "Mg4ZrAg", "space_group": "P4/mmm", "property": "Bader charges", "method": {"name": "r²SCAN, with Bader's analysis of the density", "program": "our DFT code", "known_error": "In our tests on over 100 crystals, our DFT code's and VASP's mean charges of an element differed by 0.01 e in the median, and by about 0.3 e at most, in perchlorates, where our DFT code's match a calculation with all the electrons."}, "notes": ["Sites are numbered by element in the order of the structure's list, and are given only where an element's atoms differ by 0.05 e or more.", "A Bader charge is not an oxidation state: in a salt it's usually smaller, and in an alloy it also counts how the atoms share the space.", "Our own script averages the atoms' charges, and gives any maximum of the density on a bond between two like atoms of a non-metal or metalloid to those atoms.", "Electrons between the atoms, as in an electride, count as an atom's unless the density has a maximum there."], "structure": {"cell": {"a": 3.291, "c": 11.466}, "sites": [["Mg", "2g", 0, 0, 0.3581], ["Mg", "2h", 0.5, 0.5, 0.1809], ["Zr", "1a", 0, 0, 0], ["Ag", "1d", 0.5, 0.5, 0.5]], "relaxed_in": "r²SCAN", "starting_structure": "a calculated one from the Alexandria database"}, "values": {"mean_charges_e": {"Mg": 1.02, "Zr": -1.72, "Ag": -2.38}, "charges_of_unlike_sites_e": {"Mg1": 1.25, "Mg2": 0.8}, "mean_basin_volumes_Å3": {"Mg": 11.3, "Zr": 41.4, "Ag": 37.5}}, "ground_state": {"method": "r²SCAN", "program": "our DFT code", "energy_above_hull_meV_per_atom": 26, "magnetic_order": "none"}, "run_times": {"this_property": ["Our DFT code, r²SCAN single point with Bader charges (6 atoms, 726 k-points): 25 s on 4 vCPUs (AMD EPYC)."]}}